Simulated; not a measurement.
{"formula": "Na3H2Cl", "space_group": "P-3m1", "property": "band gap", "method": {"name": "HSE06, without phonons or spin–orbit coupling, but for the values that name the coupling", "program": "dft"}, "notes": ["HSE06's band edges were sought on its k-mesh, at points where the ground state's bands lie at or near their edges, and where its own levels pointed to a narrower gap. So a place that symmetry doesn't fix is usually taken from those bands, and is only rough.", "Coordinates of k are in the reciprocal axes of the conventional cell."], "values": {"band_gap_eV": 5.06, "gap_type": "indirect", "valence_top_at": "near k = (0.25, 0.31, 0.34)", "conduction_bottom_at": "M", "least_direct_gap_eV": 5.25, "least_direct_gap_at": "near k = (0, 0.48, 0.16)", "band_gap_with_spin_orbit_eV": 5.06}, "structure": {"cell": {"a": 3.637, "c": 8.894}, "sites": [["Na", "1a", 0, 0, 0], ["Na", "2d", "1/3", "2/3", 0.3056], ["H", "2d", "1/3", "2/3", 0.8477], ["Cl", "1b", 0, 0, 0.5]], "relaxed_in": "r²SCAN", "starting_structure": "a calculated one from the Open Quantum Materials Database"}, "ground_state": {"method": "r²SCAN", "program": "dft", "energy_above_hull_meV_per_atom": 38, "band_gap_eV": 4.59, "magnetic_order": "none"}, "notes_on_the_results": {"notes": ["Spin–orbit coupling doesn't change the gap in r²SCAN on this structure, and so is taken not to change HSE06's."], "on_the_method": {"known_error": "In our tests on ten ionic halides to which it gave 4 to 6 eV, HSE06 was 1.1 to 2.6 eV narrower than the measured band gap."}}, "run_times": {"this_property": ["HSE06 single point with band energies (6 atoms, 75 k-points, bands at 6 k-points): 10 s on 16 vCPUs (Intel Xeon).", "r²SCAN+SOC single point with band energies (6 atoms, 144 k-points, with a search for the band edges over many further k-points): 13 s on 16 vCPUs (Intel Xeon).", "Together these used 6.1 vCPU-minutes.", "Of these, the runs added for a study of the band edges with spin–orbit coupling (methods run: r²SCAN+SOC) used 3.5 vCPU-minutes.", "A calculation may also rest on runs that weren't added for it."]}}